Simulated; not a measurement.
{"formula": "WB", "space_group": "I4_1/amd", "property": "phonon spectrum", "method": {"name": "harmonic phonons by finite displacements in r²SCAN", "program": "The DFT code for the forces and phonopy 4.13 for the interpolation, with our own scripts for the force constants and sums", "known_error": "In our tests on crystals that r²SCAN makes metals without moments, the entropy at 298 K was typically 2% from the measured one and at worst 13% too low (13 crystals), the highest optical frequency at Γ, without any longitudinal shift, typically 4% and at worst 14% (14), and the zone's boundary wasn't tested."}, "notes": ["The force constants are from frozen waves at 10 distinct wavevectors, on a superlattice that is at least 8 Å across.", "The electrons are smeared by 0.15 eV, which weakens any anomaly that comes from the Fermi surface.", "On a superlattice under 10 Å across the displacements may be off by 5% or more, since it has few of the long waves on which they rest.", "The sums over the modes are given whether or not the crystal survives to each temperature, and leave out anharmonicity, thermal expansion and the electrons' part.", "The k-points can move a metal's low modes far: in our tests a denser mesh raised one by half in one metal, and made a large imaginary one real in another.", "An instability that the Fermi surface causes between the calculated wavevectors could be missed, as could a weak one to a uniform strain.", "The Debye temperature is that of a Debye spectrum with the same mean frequency, and can lie far from the usual one, which rests on the sound waves.", "The dispersion's lines are in the reciprocal axes of the conventional cell, and run from Γ up to the wave that doubles the primitive cell. A point with * is interpolated, which is least sure for the lowest branches, and can make a real mode imaginary. On a superlattice under 10 Å across, a low mode with * can be off by half or more, as one was in our test of HfVGe.", "Wavevectors q are in the reciprocal axes of the conventional cell.", "The values leave out spin–orbit coupling."], "structure": {"origin_choice": 2, "cell": {"a": 3.129, "c": 16.891}, "sites": [["W", "8e", 0, 0.25, 0.0719], ["B", "8e", 0, 0.25, 0.2188]], "relaxed_in": "r²SCAN", "starting_structure": "a measured one from the Crystallography Open Database"}, "values": {"has_imaginary_modes": false, "highest_frequency_cm-1": 688, "optical_frequencies_at_gamma_cm-1": [127, 127, 131, 131, 170, 180, 180, 181, 218, 492, 492, 494, 506, 575, 581, 587, 587, 601, 601, 648, 648], "frequencies_at_zone_boundary_cm-1": {"q = (0, 0, 1)": [72, 72, 77, 77, 113, 113, 165, 165, 172, 172, 208, 208, 491, 491, 501, 501, 579, 579, 586, 586, 603, 603, 648, 648], "q = (1/2, 0, 1/2)": [116, 118, 126, 134, 151, 155, 155, 160, 165, 175, 185, 204, 472, 485, 491, 494, 535, 599, 599, 649, 671, 674, 678, 681], "q = (1/2, 1/2, 0)": [125, 125, 143, 143, 156, 156, 178, 178, 184, 184, 187, 187, 488, 488, 491, 491, 637, 637, 637, 637, 648, 648, 651, 651]}, "dispersion_cm-1": {"(ζ, 0, 0)": {"ζ = 0": [0, 0, 0, 127, 127, 131, 131, 170, 180, 180, 181, 218, 492, 492, 494, 506, 575, 581, 587, 587, 601, 601, 648, 648], "ζ = 1/4*": [90, 103, 126, 126, 138, 139, 150, 164, 177, 180, 195, 209, 481, 488, 492, 522, 553, 587, 595, 597, 633, 637, 648, 676], "ζ = 1/2": [115, 116, 124, 134, 151, 152, 159, 160, 160, 177, 183, 204, 472, 485, 490, 494, 535, 599, 599, 649, 671, 674, 678, 680], "ζ = 3/4*": [103, 106, 119, 120, 148, 153, 156, 157, 167, 172, 198, 208, 483, 488, 488, 523, 553, 587, 594, 597, 633, 637, 646, 675], "ζ = 1": [72, 72, 77, 77, 113, 113, 165, 165, 172, 172, 208, 208, 491, 491, 501, 501, 579, 579, 586, 586, 603, 603, 648, 648]}, "(ζ, ζ, 0)": {"ζ = 0": [0, 0, 0, 127, 127, 131, 131, 170, 180, 180, 181, 218, 492, 492, 494, 506, 575, 581, 587, 587, 601, 601, 648, 648], "ζ = 1/8*": [65, 68, 112, 134, 136, 137, 141, 173, 179, 180, 190, 213, 486, 496, 504, 510, 561, 569, 602, 602, 606, 612, 655, 658], "ζ = 1/4": [112, 120, 145, 147, 148, 157, 167, 175, 179, 183, 196, 201, 476, 483, 503, 513, 573, 580, 620, 625, 626, 629, 667, 675], "ζ = 3/8*": [124, 141, 150, 151, 154, 160, 175, 177, 179, 184, 188, 191, 480, 482, 491, 499, 616, 619, 631, 636, 636, 640, 665, 671], "ζ = 1/2": [125, 125, 143, 143, 156, 156, 178, 178, 184, 184, 187, 187, 488, 488, 491, 491, 637, 637, 637, 637, 648, 648, 651, 651]}, "(0, 0, ζ)": {"ζ = 0": [0, 0, 0, 127, 127, 131, 131, 170, 180, 180, 181, 218, 492, 492, 494, 506, 575, 581, 587, 587, 601, 601, 648, 648], "ζ = 1/4*": [19, 19, 31, 117, 117, 140, 140, 164, 179, 179, 186, 218, 492, 492, 495, 505, 574, 580, 587, 587, 601, 601, 648, 648], "ζ = 1/2": [38, 38, 61, 104, 104, 151, 151, 151, 177, 177, 193, 216, 491, 491, 497, 504, 575, 578, 587, 587, 602, 602, 648, 648], "ζ = 3/4*": [57, 57, 89, 90, 90, 135, 160, 160, 174, 174, 201, 213, 491, 491, 499, 502, 577, 579, 587, 587, 603, 603, 648, 648], "ζ = 1": [72, 72, 77, 77, 113, 113, 165, 165, 172, 172, 208, 208, 491, 491, 501, 501, 579, 579, 586, 586, 603, 603, 648, 648]}}, "density_of_states": {"bin_width_cm-1": 40, "percent_of_modes": [0, 1, 5, 21, 20, 3, 0, 0, 0, 0, 0, 3, 14, 2, 5, 11, 13, 1]}, "mean_frequency_cm-1": 369, "mean_frequency_by_element_cm-1": {"W": 162, "B": 576}, "debye_temperature_of_the_mean_frequency_K": 708, "widest_gap_cm-1": 254, "branch_groups": [{"branches": 12, "range_cm-1": [0, 218], "kinetic_energy_percent": {"W": 99}}, {"branches": 4, "range_cm-1": [472, 524], "kinetic_energy_percent": {"B": 98}}, {"branches": 8, "range_cm-1": [535, 688], "kinetic_energy_percent": {"B": 99}}], "zero_point_energy_meV_per_atom": 68.6, "vibrational_free_energy_meV_per_atom": {"50 K": 68, "100 K": 67, "200 K": 57, "298 K": 41, "600 K": -46, "1000 K": -216}, "vibrational_entropy_J_per_K_mol_atoms": {"50 K": 1.0, "100 K": 5.1, "200 K": 13.1, "298 K": 19.7, "600 K": 34.5, "1000 K": 46.6}, "isochoric_heat_capacity_J_per_K_mol_atoms": {"50 K": 3.1, "100 K": 8.6, "200 K": 14.7, "298 K": 18.6, "600 K": 22.9, "1000 K": 24.2}, "isochoric_specific_heat_at_298_K_J_per_g_K": 0.191, "mean_on_site_force_constant_N_per_m": {"W": 318, "B": 216}, "rms_displacement_along_one_axis_at_298_K_Å": {"W": 0.044, "B": 0.062}, "rms_displacement_along_one_axis_at_0_K_Å": {"W": 0.025, "B": 0.053}, "rms_displacement_by_axis_at_298_K_Å": {"W": {"c": 0.042, "perpendicular to c": 0.045}, "B": {"c": 0.067, "perpendicular to c": 0.059}}}, "measured": ["Measured: Debye temperature 391 K (calorimetric, low-temperature specific heat).", "Measured: heat capacity 33.52 J/(mol K) (298.16 K).", "Measured: standard entropy 33.1 J/(mol K) (tetragonal, 298 K)."], "ground_state": {"method": "r²SCAN", "program": "dft", "energy_above_hull_meV_per_atom": 0, "magnetic_order": "none"}, "notes_on_the_results": {"notes": ["The zone's boundary is listed only where a wave doubles the cell. The softest mode there has 95% of its kinetic energy on W, and moves the atoms mostly perpendicular to c."]}, "run_times": {"this_property": ["r²SCAN single point (8 atoms, 1,024 k-points): 19 s on 4 vCPUs (Intel Xeon).", "r²SCAN single point, 42 runs: from 10 s (8 atoms, 1,024 k-points) to 1.9 min (32 atoms, 256 k-points) on 16 vCPUs, summing to 34 min.", "phonopy, phonon spectrum and thermal properties from given force constants (8 atoms): 2 s on 4 vCPUs (AMD EPYC).", "phonopy, phonon density of states from given force constants (8 atoms): 2 s on 4 vCPUs (AMD EPYC).", "phonopy, phonon dispersion from given force constants (8 atoms): 2 s on 4 vCPUs (AMD EPYC).", "Together these used 9.2 vCPU-hours."]}}